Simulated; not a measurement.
{"formula": "Mg2Zn3Ga", "space_group": "Cm", "property": "plasma frequency and Fermi velocity", "method": {"name": "r²SCAN", "program": "The DFT code and BoltzTraP2 26.3.1", "known_error": "In our tests on 28 metals, its plasma frequencies missed the measured ones by 13% in the median and were mostly too high, most of all in the magnets Fe and FeSn, at 1.7 and 2.6 times the measured."}, "notes": ["BoltzTraP2 interpolated the bands from 1469 irreducible k-points. The sums over the Fermi surface are at 300 K, without spin–orbit coupling. The plasma frequency is Drude's, unscreened. All electrons are taken to have one mean free path λ, which isn't calculated. Correlations that make electrons heavier are left out."], "values": {"plasma_frequency_eV": 7.3, "rms_fermi_velocity_1e5_m_per_s": 11.8, "resistivity_times_mean_free_path_1e-16_ohm_m2": 11.2, "lowest_plasma_frequency_eV": 7.03, "highest_plasma_frequency_eV": 7.54, "resistivity_times_mean_free_path_along_best_axis_1e-16_ohm_m2": 10.5, "resistivity_times_mean_free_path_along_worst_axis_1e-16_ohm_m2": 12.2}, "structure": {"cell": {"a": 9.911, "b": 4.246, "c": 6.499, "beta": 131.28}, "sites": [["Mg", "2a", 0, 0, 0], ["Mg", "2a", 0.0879, 0, 0.59], ["Zn", "2a", 0.3794, 0, 0.1735], ["Zn", "2a", 0.3822, 0, 0.5882], ["Zn", "2a", 0.7085, 0, 0.003], ["Ga", "2a", 0.7077, 0, 0.4134]], "relaxed_in": "r²SCAN", "starting_structure": "a calculated one from the Alexandria database"}, "ground_state": {"method": "r²SCAN", "program": "dft", "energy_above_hull_meV_per_atom": 45, "magnetic_order": "none"}, "notes_on_the_results": {"notes": ["The plasma frequency is 7.54 eV along b, 7.31 at 18° from c and 7.03 at 18° from the normal to the bc plane, with a root mean square of 7.30. On their own k-mesh, these sums have 0.25 states per eV and atom at the Fermi level.", "The resistivity times λ is 10.5 × 10⁻¹⁶ Ω m² along b, 11.2 at 15° from c and 12.2 at 15° from the normal to the bc plane, with a harmonic mean of 11.2."]}, "run_times": {"this_property": ["r²SCAN single point with band energies (6 atoms, 486 k-points, bands at 205 k-points): 29 s on 4 vCPUs (AMD EPYC).", "r²SCAN single point with band energies, 4 runs (6 atoms, 486 k-points): from 12 s (bands at 580 k-points) to 26 s (bands at 1,469 k-points) on 16 vCPUs (AMD EPYC), summing to 66 s.", "BoltzTraP2, band interpolation and Boltzmann transport, 3 runs (6 atoms, 5 bands): from 10 s (205 irreducible k-points) to 14 s (1,469 irreducible k-points) on 4 vCPUs (AMD EPYC), summing to 34 s.", "Together these used 22 vCPU-minutes."]}}